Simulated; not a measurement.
{"formula": "CsAlH4", "space_group": "Pnma", "property": "band gap", "method": {"name": "HSE06, without phonons or spin–orbit coupling, but for the values that name the coupling", "program": "dft"}, "notes": ["HSE06's band edges were sought on its k-mesh, at points where the ground state's bands lie at or near their edges, and where its own levels pointed to a narrower gap. So a place that symmetry doesn't fix is usually taken from those bands, and is only rough.", "Coordinates of k are in the reciprocal axes of the conventional cell."], "structure": {"cell": {"a": 9.949, "b": 6.029, "c": 7.882}, "sites": [["Cs", "4c", 0.1809, 0.25, 0.1621], ["Al", "4c", 0.065, 0.25, 0.6847], ["H", "4c", 0.1902, 0.25, 0.5521], ["H", "4c", 0.4194, 0.25, 0.9088], ["H", "8d", 0.0785, 0.0324, 0.8064]], "relaxed_in": "r²SCAN", "starting_structure": "a calculated one from the Materials Cloud three-dimensional crystals database, as copied in the data set Massive Atomic Diversity"}, "values": {"band_gap_eV": 6.21, "gap_type": "indirect", "valence_top_at": "near k = (0, 0.25, 0.31)", "conduction_bottom_at": "near k = (0, 0, 0.42)", "least_direct_gap_eV": 6.24, "least_direct_gap_at": "Γ", "band_gap_with_spin_orbit_eV": 6.21}, "ground_state": {"method": "r²SCAN", "program": "dft", "energy_above_hull_meV_per_atom": 0, "band_gap_eV": 5.51, "magnetic_order": "none"}, "notes_on_the_results": {"notes": ["At their nearest, the two edges' k-points lie 0.28 Å⁻¹ apart.", "Spin–orbit coupling doesn't change the gap in r²SCAN on this structure, and so is taken not to change HSE06's."], "on_the_method": {"known_error": "In our tests on 19 crystals other than halides to which it gave over 6 eV, HSE06 missed the measured gap, mostly an edge of absorption, by 0.65 eV on average, and was usually too narrow."}}, "run_times": {"this_property": ["HSE06 single point with band energies (24 atoms, 12 k-points, bands at 10 k-points): 21 s on 16 vCPUs (AMD EPYC).", "r²SCAN+SOC single point with band energies (24 atoms, 24 k-points, with a search for the band edges over many further k-points): 11 s on 16 vCPUs (AMD EPYC).", "Together these used 8.5 vCPU-minutes.", "Of these, the runs added for a study of the band edges with spin–orbit coupling (methods run: r²SCAN+SOC) used 2.9 vCPU-minutes.", "A calculation may also rest on runs that weren't added for it."]}}